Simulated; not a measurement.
{"material": "Sc₃In on Ge(001)", "family": "metallic compounds on silicon and germanium", "design": {"semiconductor": "Ge", "face": "(001)", "contact": "Sc3In"}, "name": "Sc₃In on Ge(001)", "semiconductor": "Ge", "semiconductor_face": "(001)", "contact": "Sc3In", "contact_structure": "relaxed from COD 2310365", "contact_space_group": "P6_3/mmc", "spin": "none, so any magnetic order is left out", "terminating_element": null, "segregated_element": null, "method": "Periodic cells of alternating semiconductor and contact, each with two interfaces and its own orientation of the contact, which takes the strain. The learned potential PET-MAD chose each cell's endings and arrangement. Our DFT code then relaxed all but the semiconductor's middle in r²SCAN (PAW, 480 eV). A barrier joins r²SCAN's Fermi level to the bulk's HSE06 band edges through the electrostatic potential in that middle, with spin–orbit coupling in the valence edge. It and the interface energy are means of the cell's two interfaces. The interface energy is against the bulk semiconductor and the strained contact, whose strain energy is the learned potential's, at the chemical potentials given, which are in the middle of any range that is left free, and against the pure element for any added atoms. That with no reservoir has each cell at the potentials that favour it least, of those that the two crystals allow. A relaxation has settled once its forces are under 0.12 eV/Å and the next step promises under 0.03 eV, or once they are under 0.35 eV/Å and two steps have gained under 0.03 eV.", "check_against_measurements": {"summary": "This method failed its comparison with measurements on such contacts. Against published barriers of 12 compound contacts on Si and Ge, half of them sputtered nitrides and most with one reading, it was 0.30 eV off (root mean square). The difference between two contacts was 0.36 eV off, which is worse than the 0.26 eV of predicting none, and had the right sign in only 7 of 18 pairs that differ by 0.2 eV or more. Three of the nitrides, including the worst miss, had an amorphous layer at the interface, which the calculation lacks, but it fails without them too. SiGe and interface energies are unchecked. So these values are this method's, and aren't known to be a real contact's.", "properties": {}}, "known_limit": "In the comparison with measurements, six of the seven contacts on Ge whose electron barriers were calculated under 0.35 eV measure 0.49 to 0.60 eV. So a low calculated electron barrier on Ge, or a high one for holes, is probably not a real contact's.", "notes": ["every interface is clean and at 0 K; the search lets the outer 3 to 4 Å of each crystal mix, which for a reactive metal can take up most or all of the contact, as that may be only 11 Å thick", "the search is short and can miss the lowest arrangement, and the barriers have no image lowering or band bending", "the k-mesh is shifted to leave out the zone's centre, so states at a band's very edge aren't sampled; a negative barrier means that the Fermi level lies in the band, and its size is rough", "VASP supplied the band edges' small steps from the k-mesh to the true extrema, and the spin–orbit shift"], "caution": "Some of these results are doubtful; see the notes after them.", "electron_barrier_eV": 0.3, "hole_barrier_eV": 0.36, "hse06_band_gap_eV": 0.65, "interface_energy_J_per_m2": -1.69, "interface_energy_with_no_reservoir_J_per_m2": -1.52, "values_are": "means over the cells", "cells_without_a_result": 0, "barrier_standard_error_eV": 0.16, "barrier_standard_error_is": "from the difference between a cell's two interfaces", "chemical_potentials_against_the_elements_eV": {"Ge": 0.0, "Sc": -0.24, "In": -0.73}, "cells": [{"contact_face": "(11-21)", "contact_strains_percent": [1.8, -6.9], "area_angstrom2": 64.4, "formula": "Ge68In7Sc28", "electron_barrier_eV": 0.32, "hole_barrier_eV": 0.34, "interface_energy_J_per_m2": -1.77, "rough_electron_barriers_at_the_semiconductors_upper_and_lower_faces_from_the_field_in_its_middle_eV": [0.03, 0.6], "depth_of_the_deepest_atom_whose_bonding_differs_from_the_bulks_angstrom": 3.7, "k_mesh": [4, 4, 1], "largest_force_eV_per_angstrom": 0.104, "relaxation_settled": true, "thickest_mixed_layer_angstrom": 6.1, "contact_atoms": 35, "contact_atoms_over_3.6_angstrom_from_the_semiconductors": 2, "structure_from_the_learned_potential": {"lattice_angstrom": [[8.027, 0.0, 0.0], [0.0, 8.027, 0.0], [-3.095, 2.791, 35.589]], "species": ["Ge", "Ge", "In", "Sc", "Sc", "Sc", "In", "Sc", "Ge", "Sc", "Ge", "Ge", "Ge", "Ge", "Sc", "Sc", "Sc", "Sc", "Ge", "Ge", "Ge", "Ge", "Ge", "Ge", "Ge", "Ge", "Ge", "Ge", "Ge", "Ge", "Ge", "Ge", "Ge", "Ge", "Ge", "Ge", "Ge", "Ge", "Ge", "Ge", "Ge", "Ge", "Ge", "Ge", "Ge", "Ge", "Ge", "Ge", "Ge", "Ge", "Ge", "Ge", "Ge", "Ge", "Ge", "Ge", "Ge", "Ge", "Ge", "Ge", "Ge", "Ge", "Ge", "Ge", "Ge", "Ge", "Ge", "Ge", "Ge", "Ge", "Ge", "Ge", "Sc", "Sc", "Ge", "Ge", "Sc", "Sc", "Ge", "Ge", "Sc", "Sc", "Ge", "Sc", "In", "Ge", "Sc", "Sc", "Sc", "Ge", "In", "Sc", "In", "Sc", "Sc", "Sc", "In", "Sc", "Sc", "Sc", "In", "Sc", "Sc"], "cartesian_positions_angstrom": [[5.909, 5.188, -14.68], [3.783, 1.647, -15.877], [1.402, 6.679, -14.276], [5.301, 2.421, -13.761], [0.391, 1.279, -13.367], [0.089, 4.471, -12.959], [5.953, 7.499, -13.009], [3.955, 5.17, -12.679], [2.645, 2.752, -12.599], [3.034, 8.06, -11.974], [6.738, 2.813, -11.494], [0.324, 7.344, -11.364], [1.857, 5.219, -10.765], [4.68, 6.446, -10.461], [1.163, 1.998, -10.291], [4.254, 3.302, -10.135], [6.26, 0.647, -9.839], [7.176, 5.33, -9.844], [3.478, 0.543, -9.331], [2.009, 3.943, -8.534], [6.291, 3.163, -8.379], [0.076, 1.204, -7.908], [6.776, 7.158, -7.656], [4.138, 3.951, -7.141], [4.404, 7.995, -7.113], [0.09, 4.211, -6.983], [4.013, 5.986, -5.728], [4.026, 1.965, -5.689], [-0.068, 6.238, -5.681], [0.043, 2.138, -5.671], [6.02, 2.007, -4.257], [6.02, 6.02, -4.257], [2.007, 2.007, -4.257], [2.007, 6.02, -4.257], [6.02, 4.013, -2.838], [6.02, 8.027, -2.838], [2.007, 4.013, -2.838], [2.007, 8.027, -2.838], [0.0, 0.0, -1.419], [0.0, 4.013, -1.419], [4.013, 0.0, -1.419], [4.013, 4.013, -1.419], [0.0, 2.007, 0.0], [0.0, 6.02, 0.0], [4.013, 2.007, 0.0], [4.013, 6.02, 0.0], [2.007, 6.02, 1.419], [2.007, 2.007, 1.419], [6.02, 6.02, 1.419], [6.02, 2.007, 1.419], [2.007, 8.027, 2.838], [2.007, 4.013, 2.838], [6.02, 8.027, 2.838], [6.02, 4.013, 2.838], [4.013, 4.013, 4.257], [4.013, 0.0, 4.257], [8.027, 4.013, 4.257], [8.027, 0.0, 4.257], [4.006, 6.033, 5.712], [4.05, 1.995, 5.66], [7.998, 6.02, 5.738], [8.01, 2.005, 5.651], [2.01, 1.982, 7.0], [6.038, 1.958, 7.116], [2.0, 6.049, 7.145], [5.979, 6.04, 7.204], [1.895, 0.143, 8.56], [2.138, 3.893, 8.486], [5.93, 3.928, 8.554], [6.016, 0.077, 8.708], [3.857, 0.121, 10.176], [8.027, 4.117, 9.975], [2.204, 6.011, 10.203], [5.825, 5.98, 10.574], [3.977, 3.917, 10.292], [0.008, 0.132, 10.347], [5.714, 1.928, 11.158], [1.723, 2.221, 11.323], [7.171, 3.839, 12.322], [6.136, 7.677, 12.669], [0.426, 6.419, 12.577], [3.54, 7.834, 12.984], [2.791, 5.188, 13.146], [5.668, 5.385, 14.002], [3.918, 2.668, 13.851], [1.224, 0.914, 13.892], [6.563, 0.967, 14.958], [0.863, 3.565, 14.34], [1.483, 6.687, 15.459], [6.69, 3.551, 15.946], [4.359, 7.149, 16.113], [2.638, 1.382, 16.482], [-0.043, 0.436, 17.726], [4.149, 4.21, 16.666], [6.858, 5.882, 17.267], [2.191, 6.648, 18.571], [1.307, 4.004, 17.187], [5.008, 0.293, 18.885], [6.526, 3.041, 18.674], [-0.559, 6.731, 20.427], [4.87, 5.452, 19.635], [0.883, 1.744, 20.231], [3.351, 3.034, 19.526]]}, "structure_relaxed_in_r2scan": {"lattice_angstrom": [[8.027, 0.0, 0.0], [0.0, 8.027, 0.0], [-3.079, 2.846, 35.629]], "species": ["Ge", "Ge", "In", "Sc", "Sc", "Sc", "In", "Sc", "Ge", "Sc", "Ge", "Ge", "Ge", "Ge", "Sc", "Sc", "Sc", "Sc", "Ge", "Ge", "Ge", "Ge", "Ge", "Ge", "Ge", "Ge", "Ge", "Ge", "Ge", "Ge", "Ge", "Ge", "Ge", "Ge", "Ge", "Ge", "Ge", "Ge", "Ge", "Ge", "Ge", "Ge", "Ge", "Ge", "Ge", "Ge", "Ge", "Ge", "Ge", "Ge", "Ge", "Ge", "Ge", "Ge", "Ge", "Ge", "Ge", "Ge", "Ge", "Ge", "Ge", "Ge", "Ge", "Ge", "Ge", "Ge", "Ge", "Ge", "Ge", "Ge", "Ge", "Ge", "Sc", "Sc", "Ge", "Ge", "Sc", "Sc", "Ge", "Ge", "Sc", "Sc", "Ge", "Sc", "In", "Ge", "Sc", "Sc", "Sc", "Ge", "In", "Sc", "In", "Sc", "Sc", "Sc", "In", "Sc", "Sc", "Sc", "In", "Sc", "Sc"], "cartesian_positions_angstrom": [[5.929, 5.218, -14.697], [3.812, 1.562, -15.895], [1.256, 6.678, -14.375], [5.331, 2.408, -13.806], [0.391, 1.296, -13.382], [0.077, 4.464, -12.987], [5.903, 7.538, -12.958], [3.973, 5.134, -12.669], [2.685, 2.71, -12.624], [2.959, 7.961, -11.976], [6.712, 2.813, -11.496], [0.305, 7.432, -11.316], [1.789, 5.249, -10.822], [4.701, 6.478, -10.479], [1.175, 2.073, -10.341], [4.252, 3.259, -10.134], [6.259, 0.683, -9.812], [7.14, 5.353, -9.858], [3.458, 0.539, -9.34], [2.034, 3.987, -8.555], [6.239, 3.201, -8.362], [0.1, 1.196, -7.924], [6.773, 7.154, -7.654], [4.124, 3.958, -7.105], [4.394, 7.989, -7.132], [0.102, 4.19, -6.987], [4.013, 5.997, -5.721], [4.021, 1.956, -5.684], [-0.066, 6.219, -5.688], [0.053, 2.122, -5.672], [6.02, 2.007, -4.257], [6.02, 6.02, -4.257], [2.007, 2.007, -4.257], [2.007, 6.02, -4.257], [6.02, 4.013, -2.838], [6.02, 8.027, -2.838], [2.007, 4.013, -2.838], [2.007, 8.027, -2.838], [0.0, 0.0, -1.419], [0.0, 4.013, -1.419], [4.013, 0.0, -1.419], [4.013, 4.013, -1.419], [0.0, 2.007, 0.0], [0.0, 6.02, 0.0], [4.013, 2.007, 0.0], [4.013, 6.02, 0.0], [2.007, 6.02, 1.419], [2.007, 2.007, 1.419], [6.02, 6.02, 1.419], [6.02, 2.007, 1.419], [2.007, 8.027, 2.838], [2.007, 4.013, 2.838], [6.02, 8.027, 2.838], [6.02, 4.013, 2.838], [4.013, 4.013, 4.257], [4.013, 0.0, 4.257], [8.027, 4.013, 4.257], [8.027, 0.0, 4.257], [4.029, 6.03, 5.7], [4.052, 2.002, 5.674], [8.006, 6.024, 5.716], [7.997, 2.003, 5.645], [1.994, 1.989, 6.989], [6.043, 1.972, 7.139], [2.011, 6.063, 7.087], [6.005, 6.053, 7.182], [1.883, 0.124, 8.514], [2.031, 3.926, 8.451], [5.977, 3.976, 8.549], [6.034, 0.06, 8.705], [3.872, 0.126, 10.183], [8.003, 4.201, 10.078], [2.203, 6.045, 10.14], [5.766, 5.978, 10.657], [3.947, 3.921, 10.14], [0.014, 0.156, 10.408], [5.615, 1.968, 11.211], [1.69, 2.337, 11.43], [7.161, 3.764, 12.405], [6.167, 7.7, 12.682], [0.418, 6.305, 12.547], [3.534, 7.82, 12.985], [2.817, 5.137, 13.046], [5.688, 5.368, 14.039], [3.926, 2.668, 13.892], [1.245, 0.916, 13.907], [6.601, 0.924, 15.054], [0.901, 3.568, 14.411], [1.482, 6.672, 15.426], [6.667, 3.525, 15.944], [4.345, 7.148, 16.074], [2.637, 1.4, 16.509], [0.013, 0.409, 17.784], [4.13, 4.194, 16.681], [6.866, 5.885, 17.236], [2.202, 6.645, 18.6], [1.327, 4.03, 17.215], [5.063, 0.243, 18.816], [6.539, 3.056, 18.65], [-0.553, 6.691, 20.419], [4.853, 5.442, 19.625], [0.814, 1.758, 20.315], [3.405, 2.93, 19.63]]}}, {"contact_face": "(10-11)", "contact_strains_percent": [3.7, -4.8], "area_angstrom2": 96.6, "formula": "Ge108In13Sc46", "electron_barrier_eV": 0.27, "hole_barrier_eV": 0.38, "interface_energy_J_per_m2": -1.62, "rough_electron_barriers_at_the_semiconductors_upper_and_lower_faces_from_the_field_in_its_middle_eV": [0.41, 0.14], "depth_of_the_deepest_atom_whose_bonding_differs_from_the_bulks_angstrom": 4.1, "k_mesh": [4, 2, 1], "largest_force_eV_per_angstrom": 0.075, "relaxation_settled": true, "thickest_mixed_layer_angstrom": 5.5, "contact_atoms": 59, "contact_atoms_over_3.6_angstrom_from_the_semiconductors": 16, "structure_from_the_learned_potential": {"lattice_angstrom": [[-8.027, 0.0, 0.0], [-4.013, -12.04, 0.0], [-3.187, -0.326, 38.543]], "species": ["In", "In", "In", "In", "Sc", "Sc", "Ge", "Ge", "Sc", "Sc", "In", "Sc", "Ge", "Ge", "Ge", "Ge", "Ge", "Ge", "Sc", "Sc", "Ge", "Sc", "Ge", "Ge", "Ge", "Sc", "Sc", "Sc", "Sc", "Ge", "Sc", "Ge", "Ge", "Ge", "Ge", "Ge", "Ge", "Ge", "Ge", "Ge", "Ge", "Ge", "Ge", "Ge", "Ge", "Ge", "Ge", "Ge", "Ge", "Ge", "Ge", "Ge", "Ge", "Ge", "Ge", "Ge", "Ge", "Ge", "Ge", "Ge", "Ge", "Ge", "Ge", "Ge", "Ge", "Ge", "Ge", "Ge", "Ge", "Ge", "Ge", "Ge", "Ge", "Ge", "Ge", "Ge", "Ge", "Ge", "Ge", "Ge", "Ge", "Ge", "Ge", "Ge", "Ge", "Ge", "Ge", "Ge", "Ge", "Ge", "Ge", "Ge", "Ge", "Ge", "Ge", "Ge", "Ge", "Ge", "Ge", "Ge", "Ge", "Ge", "Ge", "Ge", "Ge", "Ge", "Ge", "Ge", "Ge", "Ge", "Ge", "Ge", "Ge", "Ge", "Ge", "Ge", "Ge", "Sc", "Sc", "Sc", "Ge", "Sc", "Sc", "Sc", "Ge", "Sc", "Ge", "Ge", "Ge", "Ge", "Ge", "Sc", "Sc", "Sc", "Ge", "Sc", "Ge", "Sc", "In", "Sc", "In", "In", "In", "Sc", "Sc", "Sc", "Sc", "Sc", "Sc", "Sc", "Sc", "Sc", "Sc", "In", "In", "In", "In", "Sc", "Sc", "Sc", "Sc", "Sc", "Sc", "Sc", "Sc", "Sc", "Sc"], "cartesian_positions_angstrom": [[-3.096, -6.865, -17.04], [-5.085, -0.983, -16.91], [-4.732, -11.066, -16.004], [-6.838, -5.378, -16.027], [-3.995, -4.047, -15.931], [-9.987, -9.733, -15.895], [-9.083, -3.53, -15.505], [-7.198, -8.953, -15.729], [-7.195, -1.535, -14.723], [-4.806, -7.708, -14.809], [-3.693, 0.349, -14.933], [-9.427, -6.431, -14.669], [-10.339, -8.723, -13.323], [-4.734, -2.913, -13.508], [-1.45, 0.009, -13.517], [-3.882, -5.384, -13.461], [-6.217, 0.757, -13.57], [-6.914, -8.263, -13.171], [-1.834, -2.752, -12.973], [-6.664, -5.429, -12.91], [-4.893, -9.871, -12.343], [-7.999, -10.713, -12.111], [-6.945, -2.766, -12.258], [-9.643, -5.361, -12.131], [-4.013, -1.382, -11.4], [-4.072, -7.4, -11.523], [-4.224, -4.155, -10.829], [-7.732, -0.265, -11.305], [-8.576, -7.764, -11.077], [-10.249, -9.993, -10.518], [-8.131, -4.102, -10.232], [-6.299, -9.981, -10.121], [-1.885, -1.952, -10.131], [-6.25, -6.155, -10.252], [-5.955, -1.974, -9.892], [-2.394, -6.0, -9.773], [-6.016, -8.03, -8.65], [-1.947, 0.059, -8.652], [-10.027, -11.819, -8.633], [-5.974, -4.127, -8.509], [-10.056, -8.219, -8.601], [-2.103, -3.895, -8.414], [-12.009, -12.006, -7.155], [-7.995, -12.006, -7.211], [-8.016, -8.059, -7.163], [-4.029, -8.065, -7.165], [-8.024, -4.018, -7.061], [-4.061, -3.987, -6.968], [-8.029, -6.07, -5.697], [-8.018, -1.958, -5.696], [-4.006, -6.081, -5.679], [-4.027, -1.91, -5.675], [-8.015, -10.046, -5.701], [-4.021, -10.039, -5.684], [-6.02, -10.033, -4.257], [-6.02, -6.02, -4.257], [-10.033, -10.033, -4.257], [-2.007, -6.02, -4.257], [-2.007, -2.007, -4.257], [-6.02, -2.007, -4.257], [-6.02, -8.027, -2.838], [-6.02, -4.013, -2.838], [-10.033, -8.027, -2.838], [-2.007, -4.013, -2.838], [-2.007, 0.0, -2.838], [-6.02, 0.0, -2.838], [-4.013, -12.04, -1.419], [-4.013, -8.027, -1.419], [-8.027, -12.04, -1.419], [-8.027, -8.027, -1.419], [-8.027, -4.013, -1.419], [-4.013, -4.013, -1.419], [-4.013, -10.033, 0.0], [-4.013, -6.02, 0.0], [-8.027, -10.033, 0.0], [-8.027, -6.02, 0.0], [-8.027, -2.007, 0.0], [-4.013, -2.007, 0.0], [-6.02, -2.007, 1.419], [-10.033, -10.033, 1.419], [-2.007, -2.007, 1.419], [-6.02, -10.033, 1.419], [-6.02, -6.02, 1.419], [-2.007, -6.02, 1.419], [-6.02, 0.0, 2.838], [-10.033, -8.027, 2.838], [-2.007, 0.0, 2.838], [-6.02, -8.027, 2.838], [-6.02, -4.013, 2.838], [-2.007, -4.013, 2.838], [-4.013, -4.013, 4.257], [-8.027, -12.04, 4.257], [-8.027, -4.013, 4.257], [-4.013, -12.04, 4.257], [-4.013, -8.027, 4.257], [-8.027, -8.027, 4.257], [-3.99, -2.02, 5.769], [-8.009, -10.06, 5.668], [-8.048, -2.025, 5.657], [-4.03, -10.008, 5.641], [-4.008, -5.985, 5.738], [-8.006, -6.026, 5.653], [-10.044, -10.111, 7.025], [-6.005, -10.12, 7.092], [-6.091, -2.032, 7.118], [-6.061, -5.933, 7.144], [-1.933, -5.921, 7.138], [-1.928, -2.082, 7.229], [-9.977, -8.036, 8.37], [-6.101, -8.041, 8.428], [-6.689, -0.026, 8.437], [-1.279, -0.015, 8.536], [-6.586, -3.971, 8.634], [-9.219, -4.083, 8.688], [-7.993, -11.98, 9.46], [-3.997, -8.304, 9.862], [-8.052, -8.056, 10.055], [-2.623, -2.177, 10.217], [-9.892, -10.157, 10.254], [-6.048, -10.31, 10.577], [-4.709, -4.159, 10.47], [-2.355, -6.057, 10.584], [-5.759, -1.571, 10.656], [-5.902, -6.622, 11.084], [-0.316, -0.712, 11.202], [-8.063, -3.629, 11.292], [-8.118, -11.682, 12.018], [-2.599, -3.96, 12.436], [-2.773, -8.34, 12.28], [-8.041, -6.015, 12.782], [-5.185, -8.85, 12.922], [-8.026, -8.818, 12.839], [-11.326, -10.984, 13.167], [-5.378, -4.0, 13.153], [-6.993, -1.749, 13.245], [-1.946, -1.429, 13.365], [-5.701, -6.6, 14.034], [-2.759, -6.176, 14.093], [-8.422, -4.044, 14.581], [-4.76, -0.155, 14.61], [-5.998, -10.784, 14.725], [-9.847, -9.2, 15.19], [-3.698, -3.016, 15.403], [-6.801, -2.106, 15.992], [-4.801, -8.301, 15.962], [-5.645, -5.075, 16.372], [-3.522, -11.177, 16.541], [-1.266, -3.936, 17.344], [-7.375, -9.868, 17.204], [-8.046, -6.929, 15.897], [-2.141, -0.891, 16.716], [-4.224, -2.836, 18.34], [-10.161, -8.774, 18.087], [-3.291, -6.06, 17.955], [-5.12, -0.023, 18.068], [-6.869, -4.109, 19.136], [-4.929, -10.101, 18.969], [-6.067, -7.276, 18.612], [-7.807, -1.372, 18.808], [-2.016, -3.269, 20.634], [-8.111, -9.237, 20.568], [-8.851, -6.228, 19.767], [-2.695, -0.23, 19.961], [-4.461, -5.075, 20.611], [-10.574, -11.08, 20.605], [-3.382, -7.947, 20.746], [-5.164, -1.955, 21.276]]}, "structure_relaxed_in_r2scan": {"lattice_angstrom": [[-8.027, 0.0, 0.0], [-4.013, -12.04, 0.0], [-3.242, -0.3, 38.499]], "species": ["In", "In", "In", "In", "Sc", "Sc", "Ge", "Ge", "Sc", "Sc", "In", "Sc", "Ge", "Ge", "Ge", "Ge", "Ge", "Ge", "Sc", "Sc", "Ge", "Sc", "Ge", "Ge", "Ge", "Sc", "Sc", "Sc", "Sc", "Ge", "Sc", "Ge", "Ge", "Ge", "Ge", "Ge", "Ge", "Ge", "Ge", "Ge", "Ge", "Ge", "Ge", "Ge", "Ge", "Ge", "Ge", "Ge", "Ge", "Ge", "Ge", "Ge", "Ge", "Ge", "Ge", "Ge", "Ge", "Ge", "Ge", "Ge", "Ge", "Ge", "Ge", "Ge", "Ge", "Ge", "Ge", "Ge", "Ge", "Ge", "Ge", "Ge", "Ge", "Ge", "Ge", "Ge", "Ge", "Ge", "Ge", "Ge", "Ge", "Ge", "Ge", "Ge", "Ge", "Ge", "Ge", "Ge", "Ge", "Ge", "Ge", "Ge", "Ge", "Ge", "Ge", "Ge", "Ge", "Ge", "Ge", "Ge", "Ge", "Ge", "Ge", "Ge", "Ge", "Ge", "Ge", "Ge", "Ge", "Ge", "Ge", "Ge", "Ge", "Ge", "Ge", "Ge", "Ge", "Sc", "Sc", "Sc", "Ge", "Sc", "Sc", "Sc", "Ge", "Sc", "Ge", "Ge", "Ge", "Ge", "Ge", "Sc", "Sc", "Sc", "Ge", "Sc", "Ge", "Sc", "In", "Sc", "In", "In", "In", "Sc", "Sc", "Sc", "Sc", "Sc", "Sc", "Sc", "Sc", "Sc", "Sc", "In", "In", "In", "In", "Sc", "Sc", "Sc", "Sc", "Sc", "Sc", "Sc", "Sc", "Sc", "Sc"], "cartesian_positions_angstrom": [[-3.082, -6.851, -17.04], [-5.001, -1.062, -16.87], [-4.739, -11.006, -15.967], [-6.782, -5.438, -16.027], [-3.961, -4.036, -15.92], [-9.994, -9.712, -15.969], [-9.024, -3.566, -15.447], [-7.185, -8.974, -15.731], [-7.191, -1.494, -14.777], [-4.777, -7.686, -14.82], [-3.728, 0.362, -14.909], [-9.414, -6.457, -14.672], [-10.317, -8.719, -13.363], [-4.727, -2.892, -13.516], [-1.42, 0.011, -13.513], [-3.86, -5.388, -13.433], [-6.269, 0.774, -13.608], [-6.868, -8.2, -13.137], [-1.813, -2.714, -12.931], [-6.626, -5.41, -12.907], [-4.946, -9.897, -12.302], [-8.033, -10.657, -12.15], [-6.909, -2.747, -12.285], [-9.69, -5.344, -12.099], [-4.022, -1.357, -11.396], [-4.096, -7.461, -11.548], [-4.254, -4.173, -10.806], [-7.633, -0.196, -11.31], [-8.628, -7.735, -11.137], [-10.228, -9.96, -10.501], [-8.115, -4.09, -10.251], [-6.393, -10.008, -10.112], [-1.895, -1.958, -10.129], [-6.275, -6.179, -10.274], [-5.962, -1.984, -9.882], [-2.402, -6.001, -9.772], [-6.029, -8.051, -8.667], [-1.987, 0.052, -8.631], [-10.049, -11.809, -8.602], [-5.984, -4.129, -8.476], [-10.043, -8.219, -8.586], [-2.12, -3.896, -8.423], [-12.038, -12.026, -7.147], [-8.018, -12.029, -7.184], [-8.008, -8.064, -7.153], [-4.035, -8.059, -7.173], [-8.036, -4.01, -7.054], [-4.058, -4.0, -6.952], [-8.029, -6.071, -5.695], [-8.022, -1.961, -5.688], [-4.008, -6.092, -5.677], [-4.029, -1.926, -5.665], [-8.017, -10.052, -5.697], [-4.024, -10.04, -5.693], [-6.02, -10.033, -4.257], [-6.02, -6.02, -4.257], [-10.033, -10.033, -4.257], [-2.007, -6.02, -4.257], [-2.007, -2.007, -4.257], [-6.02, -2.007, -4.257], [-6.02, -8.027, -2.838], [-6.02, -4.013, -2.838], [-10.033, -8.027, -2.838], [-2.007, -4.013, -2.838], [-2.007, 0.0, -2.838], [-6.02, 0.0, -2.838], [-4.013, -12.04, -1.419], [-4.013, -8.027, -1.419], [-8.027, -12.04, -1.419], [-8.027, -8.027, -1.419], [-8.027, -4.013, -1.419], [-4.013, -4.013, -1.419], [-4.013, -10.033, 0.0], [-4.013, -6.02, 0.0], [-8.027, -10.033, 0.0], [-8.027, -6.02, 0.0], [-8.027, -2.007, 0.0], [-4.013, -2.007, 0.0], [-6.02, -2.007, 1.419], [-10.033, -10.033, 1.419], [-2.007, -2.007, 1.419], [-6.02, -10.033, 1.419], [-6.02, -6.02, 1.419], [-2.007, -6.02, 1.419], [-6.02, 0.0, 2.838], [-10.033, -8.027, 2.838], [-2.007, 0.0, 2.838], [-6.02, -8.027, 2.838], [-6.02, -4.013, 2.838], [-2.007, -4.013, 2.838], [-4.013, -4.013, 4.257], [-8.027, -12.04, 4.257], [-8.027, -4.013, 4.257], [-4.013, -12.04, 4.257], [-4.013, -8.027, 4.257], [-8.027, -8.027, 4.257], [-3.979, -2.022, 5.746], [-7.992, -10.055, 5.679], [-8.034, -2.019, 5.661], [-4.024, -10.009, 5.648], [-3.997, -5.982, 5.733], [-7.976, -6.034, 5.64], [-10.032, -10.096, 7.026], [-5.985, -10.102, 7.124], [-6.058, -2.038, 7.107], [-6.042, -5.921, 7.142], [-1.902, -5.92, 7.106], [-1.921, -2.068, 7.216], [-9.946, -8.024, 8.382], [-6.077, -8.017, 8.46], [-6.672, -0.028, 8.391], [-1.192, -0.008, 8.522], [-6.598, -3.97, 8.62], [-9.146, -4.125, 8.655], [-8.029, -11.988, 9.568], [-3.97, -8.296, 9.9], [-8.038, -8.077, 10.084], [-2.602, -2.18, 10.078], [-9.926, -10.16, 10.258], [-6.06, -10.352, 10.616], [-4.664, -4.16, 10.5], [-2.367, -6.005, 10.604], [-5.787, -1.595, 10.697], [-5.894, -6.612, 11.101], [-0.341, -0.724, 11.181], [-8.107, -3.685, 11.308], [-8.247, -11.618, 12.095], [-2.665, -3.875, 12.358], [-2.794, -8.316, 12.39], [-8.065, -6.027, 12.757], [-5.204, -8.852, 12.929], [-8.081, -8.823, 12.81], [-11.347, -11.026, 13.188], [-5.405, -4.001, 13.176], [-7.04, -1.813, 13.284], [-1.992, -1.418, 13.339], [-5.696, -6.612, 14.022], [-2.736, -6.05, 14.085], [-8.353, -4.041, 14.566], [-4.768, -0.187, 14.688], [-6.034, -10.79, 14.685], [-9.885, -9.156, 15.166], [-3.681, -3.035, 15.395], [-6.745, -2.122, 16.076], [-4.816, -8.321, 15.947], [-5.571, -5.086, 16.347], [-3.538, -11.183, 16.48], [-1.284, -3.915, 17.3], [-7.403, -9.839, 17.121], [-8.055, -6.881, 15.941], [-2.21, -0.846, 16.725], [-4.191, -2.858, 18.343], [-10.146, -8.791, 18.053], [-3.274, -6.074, 17.964], [-5.12, -0.022, 18.094], [-6.88, -4.086, 19.05], [-4.981, -10.116, 18.951], [-6.074, -7.244, 18.575], [-7.881, -1.328, 18.787], [-1.977, -3.308, 20.592], [-8.091, -9.257, 20.469], [-8.846, -6.261, 19.733], [-2.714, -0.278, 20.03], [-4.488, -5.069, 20.602], [-10.621, -11.075, 20.568], [-3.429, -7.957, 20.678], [-5.17, -1.938, 21.262]]}}], "notes_on_the_results": {"notes": ["at electron barriers under 0.28 eV the Fermi level is inside r²SCAN's own conduction band, whose electrons may hold the barrier up", "in all of its cells the two crystals have mixed, so the interface isn't abrupt: the barrier there is that of the mixed layer found, and not of the contact's own crystal and face, and the interface energy includes the heat of that reaction, as far as this thin cell and short search let it go", "the search could add or remove atoms at the chemical potentials given, as if from a reservoir, and the interface energy includes what that gained; had the two crystals been their only source, with pure elements left over, the same cells would give −1.52 J/m², or less if those elements reacted in turn"]}, "run_times": ["structure search with the learned potential PET-MAD, 2 runs (103 to 167 atoms): 404 to 924 s each on 16 vCPUs (AMD EPYC, Intel Xeon).", "r²SCAN relaxation in our DFT code, 2 runs (103 to 167 atoms): 76 to 293 s each on 16 vCPUs (AMD EPYC, Intel Xeon).", "r²SCAN single point in our DFT code (103 atoms): 436 s on 16 vCPUs (AMD EPYC).", "r²SCAN single point in our DFT code (167 atoms): 128 s on 60 vCPUs (AMD EPYC)."]}